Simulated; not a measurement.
{"formula": "Pd3In", "space_group": "I4/mmm", "property": "phonon spectrum", "method": {"name": "harmonic phonons by finite displacements in r²SCAN", "program": "The DFT code for the forces and phonopy 4.13 for the interpolation, with our own scripts for the force constants and sums", "known_error": "In our tests on crystals that r²SCAN makes metals without moments, the entropy at 298 K was typically 2% from the measured one and at worst 13% too low (13 crystals), the highest optical frequency at Γ, without any longitudinal shift, typically 4% and at worst 14% (14), and the zone's boundary wasn't tested."}, "notes": ["The force constants are from frozen waves at 4 distinct wavevectors, on a superlattice that is at least 8 Å across.", "The electrons are smeared by 0.15 eV, which weakens any anomaly that comes from the Fermi surface.", "On a superlattice under 10 Å across the displacements may be off by 5% or more, since it has few of the long waves on which they rest.", "The sums over the modes are given whether or not the crystal survives to each temperature, and leave out anharmonicity, thermal expansion and the electrons' part.", "The k-points can move a metal's low modes far: in our tests a denser mesh raised one by half in one metal, and made a large imaginary one real in another.", "An instability that the Fermi surface causes between the calculated wavevectors could be missed, as could a weak one to a uniform strain.", "The Debye temperature is that of a Debye spectrum with the same mean frequency, and can lie far from the usual one, which rests on the sound waves.", "The dispersion's lines are in the reciprocal axes of the conventional cell, and run from Γ up to the wave that doubles the primitive cell. A point with * is interpolated, which is least sure for the lowest branches, and can make a real mode imaginary. On a superlattice under 10 Å across, a low mode with * can be off by half or more, as one was in our test of HfVGe.", "Wavevectors q are in the reciprocal axes of the conventional cell."], "values": {"has_imaginary_modes": false, "highest_frequency_cm-1": 203, "optical_frequencies_at_gamma_cm-1": [100, 100, 102, 102, 121, 121, 123, 123, 130, 132, 134, 138, 140, 140, 145, 159, 183, 183, 185, 185, 200], "frequencies_at_zone_boundary_cm-1": {"q = (1/2, 1/2, 0)": [53, 76, 83, 86, 89, 97, 98, 102, 102, 102, 104, 107, 111, 111, 134, 142, 161, 170, 187, 190, 190, 193, 202, 203], "q = (0, 0, 1)": [56, 56, 56, 56, 86, 86, 104, 104, 129, 130, 130, 131, 132, 132, 137, 140, 150, 150, 162, 162, 189, 191, 195, 195], "q = (1/2, 0, 1/2)": [67, 79, 81, 83, 89, 92, 97, 100, 112, 115, 125, 126, 144, 148, 149, 155, 164, 168, 169, 172, 175, 176, 178, 182]}, "dispersion_cm-1": {"(ζ, 0, 0)": {"ζ = 0": [0, 0, 0, 100, 100, 102, 102, 121, 121, 123, 123, 130, 132, 134, 138, 140, 140, 145, 159, 183, 183, 185, 185, 200], "ζ = 1/4*": [42, 50, 81, 83, 92, 106, 109, 110, 110, 115, 118, 119, 122, 138, 148, 154, 157, 164, 167, 177, 178, 181, 182, 192], "ζ = 1/2*": [67, 76, 81, 86, 91, 93, 96, 97, 111, 114, 129, 131, 133, 147, 155, 161, 161, 162, 168, 172, 177, 177, 180, 180], "ζ = 3/4*": [50, 50, 70, 71, 97, 100, 114, 116, 121, 122, 122, 126, 127, 137, 140, 145, 146, 154, 170, 175, 182, 187, 188, 190], "ζ = 1": [56, 56, 56, 56, 86, 86, 104, 104, 129, 130, 130, 131, 132, 132, 137, 140, 150, 150, 162, 162, 189, 191, 195, 195]}, "(ζ, ζ, 0)": {"ζ = 0": [0, 0, 0, 100, 100, 102, 102, 121, 121, 123, 123, 130, 132, 134, 138, 140, 140, 145, 159, 183, 183, 185, 185, 200], "ζ = 1/8*": [31, 36, 59, 92, 99, 100, 102, 109, 112, 114, 118, 136, 136, 138, 138, 141, 147, 158, 164, 181, 182, 183, 185, 196], "ζ = 1/4*": [58, 72, 76, 93, 94, 95, 101, 102, 104, 107, 112, 128, 130, 133, 135, 135, 159, 179, 180, 181, 182, 184, 185, 188], "ζ = 3/8*": [60, 77, 84, 87, 87, 97, 98, 99, 103, 106, 114, 116, 117, 119, 120, 146, 164, 169, 185, 188, 188, 191, 197, 197], "ζ = 1/2": [53, 76, 83, 86, 89, 97, 98, 102, 102, 102, 104, 107, 111, 111, 134, 142, 161, 170, 187, 190, 190, 193, 202, 203]}, "(0, 0, ζ)": {"ζ = 0": [0, 0, 0, 100, 100, 102, 102, 121, 121, 123, 123, 130, 132, 134, 138, 140, 140, 145, 159, 183, 183, 185, 185, 200], "ζ = 1/4*": [15, 15, 23, 91, 91, 109, 109, 116, 116, 130, 130, 130, 132, 133, 137, 139, 140, 140, 166, 179, 179, 189, 189, 200], "ζ = 1/2*": [29, 29, 45, 80, 80, 109, 109, 119, 119, 121, 130, 132, 135, 135, 136, 139, 141, 141, 172, 172, 175, 192, 192, 198], "ζ = 3/4*": [43, 43, 66, 68, 68, 104, 105, 105, 125, 125, 129, 131, 135, 135, 136, 140, 146, 146, 166, 166, 183, 194, 194, 195], "ζ = 1": [56, 56, 56, 56, 86, 86, 104, 104, 129, 130, 130, 131, 132, 132, 137, 140, 150, 150, 162, 162, 189, 191, 195, 195]}}, "density_of_states": {"bin_width_cm-1": 20, "percent_of_modes": [0, 1, 3, 9, 13, 20, 15, 11, 13, 16, 0]}, "mean_frequency_cm-1": 129, "mean_frequency_by_element_cm-1": {"Pd": 131, "In": 126}, "debye_temperature_of_the_mean_frequency_K": 248, "widest_gap_cm-1": 0, "zero_point_energy_meV_per_atom": 24.1, "vibrational_free_energy_meV_per_atom": {"50 K": 23, "100 K": 19, "200 K": -5, "298 K": -39, "600 K": -190, "1000 K": -449}, "vibrational_entropy_J_per_K_mol_atoms": {"50 K": 4.5, "100 K": 14.4, "200 K": 29.2, "298 K": 38.6, "600 K": 55.7, "1000 K": 68.4}, "isochoric_heat_capacity_J_per_K_mol_atoms": {"50 K": 9.6, "100 K": 18.6, "200 K": 23.1, "298 K": 24.1, "600 K": 24.7, "1000 K": 24.9}, "isochoric_specific_heat_at_298_K_J_per_g_K": 0.222, "mean_on_site_force_constant_N_per_m": {"Pd": 118, "In": 117}, "rms_displacement_along_one_axis_at_298_K_Å": {"Pd": 0.081, "In": 0.078}, "rms_displacement_along_one_axis_at_0_K_Å": {"Pd": 0.037, "In": 0.036}, "rms_displacement_by_axis_at_298_K_Å": {"Pd": {"c": 0.082, "perpendicular to c": 0.08}, "In": {"c": 0.077, "perpendicular to c": 0.079}}}, "structure": {"cell": {"a": 4.08, "c": 15.349}, "sites": [["Pd", "4c", 0, 0.5, 0], ["Pd", "4d", 0, 0.5, 0.25], ["Pd", "4e", 0, 0, 0.1261], ["In", "4e", 0, 0, 0.375]], "relaxed_in": "r²SCAN", "starting_structure": "a calculated one from the Materials Project"}, "ground_state": {"method": "r²SCAN", "program": "dft", "energy_above_hull_meV_per_atom": 0, "magnetic_order": "none"}, "notes_on_the_results": {"notes": ["The zone's boundary is listed only where a wave doubles the cell. The softest mode there has 85% of its kinetic energy on Pd and 15% on In. Pd moves furthest.", "The spectrum has no gap wider than 6 cm⁻¹."]}, "run_times": {"this_property": ["r²SCAN single point (8 atoms, 800 k-points): 12 s on 4 vCPUs (AMD EPYC).", "r²SCAN single point, 25 runs: from 29 s (8 atoms, 800 k-points) to 2.0 min (16 atoms, 400 k-points) on 16 vCPUs, summing to 30 min.", "phonopy, phonon spectrum and thermal properties from given force constants (8 atoms): 2 s on 4 vCPUs (AMD EPYC).", "phonopy, phonon density of states from given force constants (8 atoms): 2 s on 4 vCPUs (AMD EPYC).", "phonopy, phonon dispersion from given force constants (8 atoms): 1 s on 4 vCPUs (AMD EPYC).", "Together these used 8.0 vCPU-hours."]}}